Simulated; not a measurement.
{"formula": "KIn5Br6", "space_group": "C2/m", "property": "relaxed structure and formation energy", "method": {"name": "r²SCAN+rVV10", "program": "dft"}, "notes": ["A learned potential took the relaxation's first steps, and DFT finished it. No distortion of lower symmetry was looked for, except any that an order of spins or orbitals brings, so the crystal may be unstable against one.", "The hull is built from a list of measured and predicted phases of these elements, in the same method. Most of those were relaxed by a learned potential and then loosely by DFT, which in a few left the potential's cell as it was.", "A label such as In1 counts that element's sites, in the structure's order.", "The formation energy is relative to bcc K, fcc In and solid Br₂.", "Our list of phases has no other structure of this formula, so none was compared.", "The gap of a halide in r²SCAN+rVV10 is typically 25 to 35% too narrow, by our tests."], "structure": {"cell": {"a": 8.04, "b": 13.86, "c": 8.029, "beta": 109.26}, "sites": [["K", "2a", 0, 0, 0], ["In", "2d", 0, 0.5, 0.5], ["In", "4g", 0, 0.3334, 0], ["In", "4h", 0, 0.1667, 0.5], ["Br", "4i", 0.2418, 0, 0.7455], ["Br", "8j", 0.2447, 0.1647, 0.244]], "relaxed_in": "r²SCAN+rVV10", "before_relaxation": {"source": "a calculated one from the Alexandria database", "space_group": "C2/m", "cell": {"a": 8.179, "b": 14.183, "c": 8.179, "beta": 109.46}, "sites": [["K", "2a", 0, 0, 0], ["In", "2d", 0, 0.5, 0.5], ["In", "4g", 0, 0.3327, 0], ["In", "4h", 0, 0.1654, 0.5], ["Br", "4i", 0.2475, 0, 0.7499], ["Br", "8j", 0.248, 0.1656, 0.2476]]}}, "values": {"formation_energy_eV_per_atom": -0.883, "energy_above_hull_meV_per_atom": 65, "cohesive_energy_eV_per_atom": 2.8, "band_gap_eV": 1.74, "gap_is_direct": false, "least_direct_gap_eV": 1.76, "density_g_per_cm3": 4.3, "volume_Å3_per_atom": 35.19, "magnetic_order": "none", "dimensions_of_bonding": 3, "is_polar": false, "nearest_neighbours_Å": {"K–Br": 3.22, "In–Br": 3.24}, "neighbours": {"K": "6 Br (4 at 3.22 and 2 at 3.25 Å) [KBr₆ octahedron]", "In1": "6 Br at 3.30 Å [InBr₆ octahedron]", "In2": "6 Br (2 at 3.26, 2 at 3.27 and 2 at 3.32 Å) [InBr₆ octahedron]", "In3": "6 Br (2 at 3.24, 2 at 3.28 and 2 at 3.33 Å) [InBr₆ octahedron]", "Br1": "5 In (2 at 3.24, 1 at 3.30 and 2 at 3.32 Å) and 1 K at 3.25 Å", "Br2": "1 K at 3.22 Å and 5 In at 3.26 to 3.33 Å"}, "lowest_mixture_of_other_formulas": [{"formula": "InBr", "space_group": "Cmcm", "share_of_atoms": 0.833, "formation_energy_eV_per_atom": -0.741, "structure_is_from": "the Materials Project"}, {"formula": "KBr", "space_group": "Fm-3m", "share_of_atoms": 0.167, "formation_energy_eV_per_atom": -1.979, "structure_is_from": "the Materials Project"}], "energy_above_that_mixture_meV_per_atom": 65}, "notes_on_the_results": {"notes": ["Through their 6 Br, In1 and In3 each share edges with 10 In, and corners with 4 In (In–Br–In 178°). Through its 6 Br, In2 shares edges with 9 In, and corners with 6 In (In–Br–In 178°). That count leaves out K.", "The relaxed crystal is itself among the listed phases, one from Alexandria.", "No moments survive from a start with parallel spins.", "The band gap is indirect, from the zone-boundary point k = (0, 1, 0) to the zone-boundary point k = (0.5, 0.5, −0.5). The least direct gap lies at the zone-boundary point k = (0.5, 0.5, −0.5). Here k is in the reciprocal axes of the conventional cell."], "on_the_method": {"known_error": "On compounds with a large volume per atom in our tests, it missed measured formation enthalpies by 0.06 eV per atom and volumes by 1.7% on average. Its competing phases and elements may have used any of our builds. Put on one zero, their energies agreed within 0.13 meV per atom in nine of ten, but about one magnetic run in fifty ended in another state."}}, "run_times": {"relaxation_and_ground_state": ["The learned potential PET-MAD, first guess at the structure, which DFT may not use (12 atoms): 14 s on 4 vCPUs (AMD EPYC).", "r²SCAN+rVV10 single point (12 atoms, 3×3×3 k-mesh, spin-polarised): 19 s on 4 vCPUs (Intel Xeon).", "r²SCAN+rVV10 relaxation, 2 runs (12 atoms): 9 s (3×3×3 k-mesh, 7 steps) and 13 s (96 k-points, 2 steps) on 16 vCPUs (Intel Xeon).", "r²SCAN+rVV10 single point with band energies, 2 runs (12 atoms, 3×3×3 k-mesh): 9 s (bands at 37 k-points) and 10 s (bands at 75 k-points) on 16 vCPUs (Intel Xeon).", "Together these used 13 vCPU-minutes."]}}